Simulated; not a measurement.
{"formula": "La5RuZn2", "space_group": "Pbam", "property": "Mössbauer parameters", "of": {"nucleus": "99Ru"}, "method": {"name": "r²SCAN", "program": "dft", "known_error": "In our tests its isomer shifts missed 11 measured ones by 0.06 mm/s on average, of a range of 1.9."}, "notes": ["The parameters are for atoms at rest. Velocities are for the γ ray of 89.4 keV. The coupling is eQVzz, for the excited level's tabulated quadrupole moment Q of +231 mb (Stone, IAEA, INDC(NDS)-0833, 2021).", "The isomer shift is against Ru metal, from the density at the nucleus by a straight line that is fitted to the measured shifts of 11 sites. Four of those are complex ions, which we calculated in salts of our own choice. We haven't compared this nucleus's calculated couplings with measured ones."], "structure": {"cell": {"a": 8.138, "b": 11.726, "c": 4.907}, "sites": [["La", "2a", 0, 0, 0], ["La", "4g", 0.1481, 0.3002, 0], ["La", "4h", 0.1786, 0.5849, 0.5], ["Ru", "2c", 0, 0.5, 0], ["Zn", "4h", 0.0647, 0.844, 0.5]], "relaxed_in": "r²SCAN", "starting_structure": "a calculated one from the Alexandria database"}, "values": {"sites": {"Ru": {"isomer_shift_mm_per_s": 0.24, "quadrupole_coupling_mm_per_s": 1.26, "Vzz_1e21_V_per_m2": 16.2, "asymmetry": 0.53, "Vzz_axis": "towards a neighbouring La"}}}, "ground_state": {"method": "r²SCAN", "program": "dft", "energy_above_hull_meV_per_atom": 23, "magnetic_order": "none"}, "notes_on_the_results": {"notes": ["By Löwdin's projections, Ru's d orbitals hold 7.48 electrons, and dxy + dx²−y² − (dxz + dyz)/2 − dz² is +0.09, with z along the axis of Vzz. These counts move charge from anions to cations, so they compare only between sites with like neighbours, and to about 0.03 electron. A positive imbalance makes Vzz more positive, but uneven p orbitals, which aren't counted, often outweigh it."]}, "run_times": {"this_property": ["r²SCAN single point with electric field gradients, 2 runs (16 atoms): 21 s (180 k-points) and 32 s (400 k-points) on 16 vCPUs (AMD EPYC).", "r²SCAN single point (16 atoms, 180 k-points): 31 s on 16 vCPUs (AMD EPYC).", "Together these used 22 vCPU-minutes."]}}